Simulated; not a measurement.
{"formula": "KIrHCl6", "space_group": "P1", "property": "magnetic ground state among collinear orders", "method": {"name": "r²SCAN+rVV10", "program": "The DFT code, and the DFT code for spin–orbit coupling, in r²SCAN's locally collinear form", "known_error": "On insulators without a U in our tests, it told rightly whether a magnet has a net moment or is an antiferromagnet in 124 of 135, missed measured ordered moments by 0.4 μB on average, and gave an order to 9 of 22 that really have none. Its competing phases and elements may have used any of our builds. Put on one zero, their energies agreed within 0.13 meV per atom in nine of ten, but about one magnetic run in fifty ended in another state."}, "notes": ["The moments are spins alone, and a site's is that within a sphere whose radius is about 0.4 of its atom's shortest bond. That holds only a third to three quarters of a 4d or 5d ion's spin.", "A label such as Cl1 counts that element's sites, in the structure's order.", "The values with spin–orbit coupling rest on a further run, with no atom moved and the spins started along c. All the others leave it out.", "Without a U, the gap in r²SCAN+rVV10 of a compound with moments on an open d shell can be several times too narrow.", "The magnetic orders were compared without spin–orbit coupling, which is strong on Ir, and can change which is lowest."], "caution": "Some of these results are doubtful; see the notes after them.", "values": {"magnetic_order": "antiferromagnetic", "kind_of_order_is_decided_in_this_method": true, "net_moment_μB_per_formula_unit": 0.0, "site_moments_μB": {"Ir": [0.47, -0.47], "Cl1": [0.05, -0.05], "Cl3": [0.06, -0.06], "Cl4": [0.04, -0.04], "Cl6": [0.06, -0.06]}, "with_spin_orbit": {"sizes_of_spin_moments_μB": {"Ir": 0.37}}, "without_it_on_the_same_k_points": {"sizes_of_spin_moments_μB": {"Ir": 0.48}}, "list_of_orders": [{"order": "the ground state's order (spins opposed in all of the Ir–Ir pairs at 6.07 Å, none at 6.19 Å and all at 6.55 Å)", "energy_meV_per_magnetic_atom": -24}, {"order": "spins opposed in none of the Ir–Ir pairs at 6.07 Å, all at 6.19 Å and all at 6.55 Å", "energy_meV_per_magnetic_atom": -24}, {"order": "spins opposed in none of the Ir–Ir pairs at 6.07 Å, none at 6.19 Å and all at 6.55 Å", "energy_meV_per_magnetic_atom": -13.0}, {"order": "spins opposed in all of the Ir–Ir pairs at 6.07 Å, all at 6.19 Å and all at 6.55 Å", "energy_meV_per_magnetic_atom": -12.6}, {"order": "parallel spins", "energy_meV_per_magnetic_atom": 0}]}, "structure": {"cell": {"a": 6.065, "b": 6.203, "c": 6.513, "alpha": 96.76, "beta": 98.42, "gamma": 113.69}, "sites": [["K", "1a", 0, 0, 0], ["Ir", "1a", 0.8447, 0.3482, 0.4774], ["H", "1a", 0.3787, 0.3823, 0.4889], ["Cl", "1a", 0.0281, 0.5283, 0.2168], ["Cl", "1a", 0.0902, 0.139, 0.4984], ["Cl", "1a", 0.1501, 0.6505, 0.7361], ["Cl", "1a", 0.5475, 0.0402, 0.2129], ["Cl", "1a", 0.5993, 0.5643, 0.4659], ["Cl", "1a", 0.6539, 0.1666, 0.731]], "relaxed_in": "r²SCAN+rVV10", "starting_structure": "a calculated one from the Alexandria database"}, "ground_state": {"method": "r²SCAN+rVV10", "program": "The DFT code, and the DFT code for spin–orbit coupling, in r²SCAN's locally collinear form", "energy_above_hull_meV_per_atom": 44}, "notes_on_the_results": {"notes": ["By their coarse meshes of k-points, the list's energies can be several meV off.", "Spins are opposed in all of the Ir–Ir pairs at 6.07 Å and in none at 6.20 Å. The spins form alternating (1 0 −1) layers, 4.6 Å apart. With its spins parallel, the net moment is 1.00 μB per formula unit, which counts the spin outside the spheres too.", "This is the lowest state found from 13 collinear starts. The list's distances and energies, per Ir, are from rougher runs with fewer k-points, on the structure relaxed from parallel spins. With the two compared states relaxed and with the full k-points, this state lies 25 meV per Ir below parallel spins. The list leaves out further states, from −11.3 up.", "The two runs' gaps are 0.46 eV with the coupling and 0.43 eV without it, and the gap that is given adds that change to the ground state's own. The spins' common axis was held where it started, and another may be lower in energy.", "With spin–orbit coupling, Ir's spin density can point many ways within each atom, and r²SCAN has no unique form for that. The run with it takes the locally collinear form, which follows the spin's direction at each point. The gap and Ir's spin can depend strongly on that choice, and on the code. The projected form, which is the DFT code's default and takes only the spin along one axis, tends to give narrower gaps, and the multicollinear form wider ones. None is known to be the most accurate.", "The integral of the spin density's size, whatever its direction, is 0.99 μB per formula unit with the coupling and 0.99 without it."]}}